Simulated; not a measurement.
{"molecule": "IrBr3", "what": "The cross section and rate for the ionisation of iridium tribromide by electrons, with its polarisability, in the gas", "formula": "Br3Ir", "about": "Each species is calculated as one molecule in vacuum, in its lowest form found. Molecules are chosen to fill series, and some have never been made.", "series": ["The ions of MBr3, in the gas", "The ions of IrX3, in the gas", "The ions of IrCl₃₋ₙBrₙ, in the gas", "The ions of IrBrₙ, in the gas"], "method": {"structure": "The lowest form found of the neutral, a triplet, from starts that the learned potential OrbMol-v2 proposed. It was relaxed in ωB97X-D3(BJ), in PySCF.", "cross_section": "The binary-encounter-Bethe (BEB) model of Kim and Rudd (Phys. Rev. A 50, 3954), a formula with no fitted constant, on the binding and kinetic energies of Hartree–Fock orbitals from PySCF 2.15.1. Those are in def2-TZVP. The level with the largest share (81%) of the orbital that ωB97X-D3(BJ)'s ion lacks is moved to ωB97M-V's vertical ionisation energy, as is any that lies above that, and the others keep Hartree–Fock's energies, which are often too deep. The rates depend strongly on those levels, so they're rougher than the peak. It's the total over all the ions that a collision gives, but leaves out excitation followed by autoionisation. Orbitals of like energies are listed together. Atoms beyond Ne have that basis uncontracted, and SBKJC core potentials, after Huo and Kim (Chem. Phys. Lett. 319, 576). Ionisation from those cores is left out.", "on_G₀W₀'s_levels": "The same sum, on ωB97X-D3(BJ)'s orbitals in that basis, with their binding energies from PySCF's G₀W₀ (density-fitted, by analytic continuation), and with no level moved. Each estimates a band of the photoelectron spectrum, without spin–orbit coupling, though beyond about 20 eV a real band often breaks up into satellites. Levels that DFT puts deeper than 40 eV only keep DFT's energies, and are marked so. A level's make-up is Löwdin's, in the free atoms' orbitals. Each spin has levels of its own, which only roughly stand for the ion's multiplets.", "dipole_and_polarisability": "ωB97M-V without its VV10 term, in PySCF, with all electrons in x2c-TZVPPall and diffuse functions. The polarisability is the electronic part alone, from the dipole in small static fields."}, "checks_against_measurements": ["On 1 measured peak cross section of a transition metal's compound, BEB on Hartree–Fock's levels is off by 0.30 Å² (2.0%), but that is too few to judge. BEB on G₀W₀'s levels is off by 9.7%.", "The rates, and the cross sections away from the peak, aren't checked.", "On 23 measured first photoelectron bands of transition metals' compounds (mostly closed shells), G₀W₀ is off by a mean of 0.25 eV (2.6%) and at most 0.7 eV, which passes the limit of 5% that was set beforehand. Their deeper levels aren't checked.", "On 16 measured polarisabilities (of hydrides, halides, three metallocenes and OsO4), ωB97M-V is off by a mean of 0.31 Å³ (3.6%), which passes the limit of 6% that was set beforehand, as do its trends. It had no case like this one, so this counts as unchecked."], "vertical_ionisation_energy_eV": {"ωB97M-V": 9.36, "PBE0-D3(BJ)": 9.08, "r²SCAN-D4": 8.86, "B2GP-PLYP-D3(BJ)": 8.98, "CCSD(T)": 9.18}, "Hartree–Fock_orbitals_[binding_eV,kinetic_eV,electrons]": [[10.7, 32.9, 1, "moved to the ionisation energy"], [11.1, 19.3, 1], [11.1, 29.7, 2], [11.3, 28.7, 1], [11.5, 20.2, 1], [11.6, 44.3, 1], [12.2, 17.9, 2], [12.6, 18.3, 2], [12.6, 28.1, 2], [13.0, 19.6, 2], [13.7, 22.9, 1], [14.4, 44.6, 1], [14.5, 25.0, 1], [15.4, 52.0, 1], [15.5, 43.3, 1], [16.1, 32.4, 1], [16.6, 32.2, 1], [16.8, 52.8, 1], [18.0, 51.1, 1], [28.4, 14.7, 4], [29.0, 13.8, 2], [67.6, 60.8, 3], [71.4, 60.2, 2], [72.5, 60.2, 1], [115.8, 46.1, 1], [118.8, 45.6, 1]], "BEB_cross_section_Å²": {"10 eV": 0.0477, "12 eV": 0.44, "15 eV": 2.63, "20 eV": 6.65, "30 eV": 11.6, "50 eV": 15.3, "70 eV": 15.8, "100 eV": 15.1, "200 eV": 11.7, "500 eV": 6.76, "1000 eV": 4.07}, "its_peak": {"eV": 67, "Å²": 15.9}, "BEB_rate_coefficient_for_Maxwellian_electrons_m³_per_s": {"kT = 2 eV": {"value": 3.8e-16, "with_the_methods'_highest_and_lowest_ionisation_energies": [3.8e-16, 4.1e-16]}, "kT = 3 eV": {"value": 3.4e-15, "with_the_methods'_highest_and_lowest_ionisation_energies": [3.4e-15, 3.5e-15]}, "kT = 5 eV": {"value": 2.3e-14, "with_the_methods'_highest_and_lowest_ionisation_energies": [2.3e-14, 2.3e-14]}, "kT = 10 eV": {"value": 1.2e-13, "with_the_methods'_highest_and_lowest_ionisation_energies": [1.2e-13, 1.2e-13]}}, "on_G₀W₀'s_levels": {"G₀W₀_levels_[binding_eV,kinetic_eV,electrons,make-up]": [[9.1, 41.1, 1, "55% Br 4p, 45% Ir 5d"], [9.5, 47.9, 1, "75% Ir 5d"], [9.6, 38.5, 2, "66% Br 4p, 34% Ir 5d"], [9.8, 38.3, 1, "67% Br 4p, 33% Ir 5d"], [10.2, 48.5, 1, "74% Ir 5d"], [10.4, 19.7, 1, "99% Br 4p"], [10.9, 20.1, 1, "99% Br 4p"], [11.3, 18.2, 2, "96% Br 4p"], [11.8, 17.9, 2, "98% Br 4p"], [11.9, 22.9, 1, "75% Br 4p, 24% Ir 5d"], [11.9, 34.7, 1, "51% Ir 5d, 48% Br 4p"], [12.1, 20.0, 2, "98% Br 4p"], [12.3, 39.3, 1, "62% Ir 5d, 38% Br 4p"], [12.9, 27.6, 1, "61% Br 4p, 38% Ir 5d"], [13.2, 40.9, 1, "66% Ir 5d, 33% Br 4p"], [13.4, 28.3, 1, "64% Br 4p, 25% Ir 5d"], [13.7, 31.4, 1, "57% Br 4p, 33% Ir 5d"], [14.2, 41.3, 1, "68% Ir 5d, 31% Br 4p"], [14.3, 28.8, 1, "59% Br 4p, 29% Ir 5d"], [14.8, 29.7, 1, "57% Br 4p, 30% Ir 5d"], [24.4, 14.7, 5, "93% Br 4s"], [24.9, 14.1, 1, "84% Br 4s"], [60.7, 60.9, 2, "100% Ir 5p", "DFT's"], [61.7, 60.8, 3, "99% Ir 5p", "DFT's"], [63.2, 60.6, 1, "99% Ir 5p", "DFT's"], [104.9, 46.8, 2, "99% Ir 5s", "DFT's"]], "BEB_cross_section_Å²": {"10 eV": 0.162, "12 eV": 1.24, "15 eV": 4.43, "20 eV": 9.24, "30 eV": 14.9, "50 eV": 18.7, "70 eV": 19.1, "100 eV": 18.0, "200 eV": 13.7, "500 eV": 7.84, "1000 eV": 4.7}, "its_peak": {"eV": 64, "Å²": 19.1}, "BEB_rate_coefficient_for_Maxwellian_electrons_m³_per_s": {"kT = 2 eV": 7.2e-16, "kT = 3 eV": 5.6e-15, "kT = 5 eV": 3.3e-14, "kT = 10 eV": 1.6e-13}, "agreement": "Its first level, at 9.08 eV, is 2% below ωB97M-V's vertical ionisation energy without its spin–orbit shift. Its peak is 21% above that on Hartree–Fock's levels, and its rate at kT = 3 eV is 65% above theirs."}, "in_ωB97M-V": {"dipole_moment_D": 0.66, "mean_polarisability_Å³": 16.9}, "atoms_in_ωB97X-D3(BJ)_Å": "Ir 0.000 0.000 0.000; Br -2.225 -0.618 -0.037; Br 0.629 -0.359 2.196; Br 0.423 0.650 -2.179", "run_times": ["ωB97X-D3(BJ) relaxations of a neutral species, with its vibrations, and its single points in four functionals and with spin–orbit coupling, and its ions at that structure, its Hartree–Fock orbitals and its dipole in small fields, in PySCF (4 atoms): 1,921 s on 8 vCPUs (AMD EPYC).", "ωB97X-D3(BJ) single points of a neutral and its cation, with the neutral's Hartree–Fock orbitals and G0W0 levels, in PySCF (4 atoms): 116 s on 4 vCPUs (AMD EPYC)."]}